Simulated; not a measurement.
{"material": "amorphous SiO₂/largely crystalline HfO₂ with an oxide layer of 50% Ca and 50% Na", "family": "dipole layers between amorphous silica and largely crystalline hafnia", "design": {"dopant": "Na", "codopant": "Ca", "share": 50}, "added_cations_1e14_per_cm2": {"Ca": 3.63, "Na": 3.63}, "method": "Learned potentials made this structure. NEP89 quenched the two films, and PET-MAD relaxed them, and then, with every mass set to 25 u, melted the middle of the stack at 5000 K, held it at 3200 K for 4.5 ps, cooled it to 1400 K in 9 ps and then to 100 K, and relaxed it. r²SCAN at 500 eV (PAW, Γ point, dipole correction) then relaxed it for up to 12 steps, towards 0.12 eV/Å. Atoms tagged 0 stayed where the potentials put them, and those tagged 2 moved as one body. The undoped stacks' and crystalline oxides' values were calculated beforehand in the DFT code, with the same PAW files. A threshold shift is the vacuum step of a blank, which is the same stack with a layer of HfO₂, less this stack's.", "check_against_measurements": "This method missed its check: for six elements, differences between mean shifts were 0.32 V off, where 0.25 was allowed and predicting no change gives 0.44. That supports a large change's direction, and not its size. The other quantities are unchecked. No measured shift was compared for Ca. No measured shift was compared for Na.", "limits": "There is no silicon channel, gate metal or fixed charge, and the layer was put at the interface by hand. The potentials have no explicit long-range electrostatics. PET-MAD's energies favour large dipoles more than r²SCAN's do, so it probably exaggerates differences between layers. The slab's free faces can set its gap. The melt's height is fixed by an assumed volume for each oxide, which the added thickness mostly repeats.", "note": "This is one small glass. Its step scatters from glass to glass by 0.6 to 1.2 V, depending on the layer, so only the mean of many is a prediction. A state's shares are as the DFT code divides it among the atoms, and another division would give other shares.", "zero_of_the_shifts": "The blank only adds HfO₂ to HfO₂, which should shift nothing, yet its vacuum step lies 0.26 ± 0.05 V from that of the stack with no layer, for an unknown cause. So the zero of these shifts is unsure by about that much, and those from the blank were mostly more negative than the measured ones.", "threshold_shift_of_all_cells_V": {"mean": -1.185, "standard_error": 0.087, "cells": 128, "mean_from_the_stack_with_no_layer": -0.92}, "r2SCAN": {"vacuum_step_hafnia_less_silica_eV": -0.032, "slab_gap_eV": 3.929, "highest_filled_state_shares": {"O": 0.94, "Si": 0.0, "Hf": 0.05, "Na": 0.0, "Ca": 0.01}, "lowest_empty_state_shares": {"O": 0.65, "Si": 0.26, "Hf": 0.01, "Na": 0.07, "Ca": 0.01}, "threshold_shift_V": -1.971, "largest_force_left_eV_per_angstrom": 0.087, "dopants": {"Ca": {"effective_coordination_number": 5.48, "oxygen_bond_angstrom": 2.34, "share_of_its_oxygens_on_Si": 0.53, "share_of_its_oxygens_on_Hf": 0.63}, "Na": {"effective_coordination_number": 4.39, "oxygen_bond_angstrom": 2.438, "share_of_its_oxygens_on_Si": 0.84, "share_of_its_oxygens_on_Hf": 0.26}}, "Si_O_Si_bridges": 44, "oxygens_on_one_Si": 9, "O_O_bonds": 0}, "structure_from_the_learned_potentials": {"cell_angstrom": [10.5, 10.5, 29.0], "elements": "O O Si O Si Si Si O O O O Si O O O O O O O Si O Si O Si O Si Si O O Si O Si O O O O O Si O O Si O Si Si O O Si O O O O Si Si O O O Si O Si O O O O O O O O Si O Si Si O Hf O O Hf O Hf O O Hf O Hf O O O O O Hf Hf O O Hf O O O O Hf O O Hf O O O O O O O Hf Hf O O O O Hf O Hf O Hf Hf O O Hf Hf Hf O O Hf O O Hf O Hf O O O O Hf O Hf O O O O Na O Ca O O Ca Ca Na O O Ca Na Na O", "tags": "01110001101101101001010101101101101111000100010111111011000110001001110122111111122221211221121121211211112212212122222112221121222221112211212111111111111111", "positions_angstrom": [[1.367, 3.552, 9.245], [3.006, 2.921, 13.726], [6.831, 5.003, 9.811], [9.067, 7.274, 13.485], [2.68, 0.043, 7.45], [1.785, 3.06, 7.748], [7.221, 2.867, 6.134], [3.664, 8.564, 10.914], [8.71, 8.5, 10.85], [1.906, 1.447, 7.682], [6.168, 8.988, 11.491], [3.331, 4.377, 12.985], [5.672, 4.278, 8.837], [1.528, 0.436, 13.722], [6.887, 5.905, 13.489], [3.459, 10.0, 8.796], [3.036, 5.484, 14.116], [0.466, 3.497, 6.823], [2.461, 7.602, 8.775], [1.709, 6.093, 14.834], [6.526, 1.433, 5.732], [4.712, 8.687, 12.182], [8.234, 2.994, 7.486], [7.481, 9.552, 10.789], [9.153, 5.465, 6.756], [7.871, 6.721, 14.476], [9.337, 1.011, 12.076], [6.089, 9.77, 6.966], [7.848, 0.408, 11.609], [5.699, 5.907, 12.42], [8.081, 5.749, 9.074], [10.281, 8.888, 10.951], [1.338, 2.297, 11.873], [5.876, 3.805, 6.346], [1.32, 5.191, 16.134], [0.422, 7.598, 11.717], [6.097, 6.044, 10.837], [2.19, 3.162, 10.67], [10.291, 7.312, 8.069], [7.688, 7.738, 7.544], [4.943, 3.433, 7.657], [10.402, 10.362, 11.595], [8.811, 6.591, 7.877], [9.366, 3.856, 6.603], [3.839, 0.305, 6.302], [2.496, 4.515, 11.591], [5.399, 0.698, 6.698], [3.455, 2.272, 10.388], [9.548, 5.259, 11.618], [8.488, 3.731, 13.472], [1.364, 0.253, 16.157], [10.142, 6.426, 12.582], [8.711, 3.845, 11.921], [5.242, 8.067, 8.756], [7.407, 3.882, 10.849], [0.541, 5.669, 13.716], [3.756, 8.474, 9.328], [8.5, 3.417, 5.214], [6.584, 8.789, 8.134], [4.782, 7.183, 12.787], [4.903, 4.498, 12.625], [1.533, 9.385, 7.153], [3.312, 3.668, 7.447], [7.314, 9.8, 9.182], [4.912, 9.832, 16.262], [0.505, 9.265, 9.546], [5.182, 1.82, 7.889], [0.188, 0.641, 14.976], [9.386, 2.453, 11.354], [1.634, 2.044, 13.453], [1.046, 8.33, 8.332], [4.196, 9.79, 13.155], [8.428, 9.718, 22.252], [4.93, 0.654, 23.779], [3.219, 1.559, 17.938], [1.409, 0.307, 18.274], [1.413, 9.43, 20.149], [5.017, 5.464, 18.34], [8.456, 9.368, 20.082], [4.973, 9.512, 20.08], [10.131, 2.746, 19.595], [10.175, 5.586, 21.97], [1.423, 4.467, 22.256], [3.178, 0.33, 21.967], [3.176, 5.578, 21.961], [1.485, 1.691, 19.862], [10.178, 0.336, 21.959], [6.682, 4.267, 18.121], [1.236, 5.327, 18.244], [6.677, 7.054, 23.352], [1.425, 0.652, 23.78], [4.836, 6.982, 19.635], [4.902, 0.287, 18.291], [1.423, 3.094, 23.73], [1.664, 7.655, 15.132], [1.327, 4.236, 19.994], [4.922, 3.096, 23.734], [8.403, 5.489, 18.473], [3.175, 3.052, 21.774], [6.811, 6.804, 17.998], [6.657, 2.745, 19.577], [8.424, 5.906, 23.786], [3.114, 9.455, 18.145], [3.18, 4.41, 18.11], [9.476, 10.25, 15.656], [10.379, 9.338, 18.109], [10.176, 8.309, 21.773], [6.676, 8.307, 21.769], [6.779, 8.122, 19.704], [10.177, 7.056, 23.358], [4.927, 5.905, 23.775], [4.498, 6.684, 16.771], [10.178, 3.06, 21.772], [8.436, 4.254, 20.093], [3.177, 7.051, 23.349], [3.177, 8.304, 21.765], [10.178, 1.802, 23.354], [6.678, 0.335, 21.962], [6.678, 1.8, 23.357], [3.193, 2.849, 19.62], [10.342, 1.563, 17.968], [8.428, 0.653, 23.78], [1.426, 9.718, 22.251], [3.177, 1.801, 23.358], [10.194, 8.119, 19.645], [4.908, 4.227, 20.084], [8.426, 8.348, 23.725], [3.194, 8.26, 19.702], [4.926, 8.346, 23.723], [8.429, 3.094, 23.727], [4.926, 4.463, 22.255], [6.678, 5.582, 21.964], [8.427, 4.47, 22.257], [4.866, 1.689, 19.887], [7.107, 8.06, 15.024], [8.441, 6.887, 19.935], [1.429, 8.346, 23.724], [4.928, 9.717, 22.251], [8.395, 1.748, 19.801], [5.832, 8.119, 16.568], [1.429, 5.905, 23.781], [0.677, 2.39, 14.781], [6.672, 3.056, 21.776], [1.708, 6.942, 19.348], [5.645, 2.24, 10.573], [6.466, 1.491, 17.939], [2.991, 9.552, 15.072], [10.093, 6.701, 18.044], [10.001, 4.169, 17.997], [9.685, 4.07, 15.312], [8.48, 0.282, 18.06], [2.712, 3.013, 16.197], [6.587, 9.306, 18.071], [8.539, 5.978, 15.736], [10.174, 8.157, 16.19], [7.54, 10.332, 14.415], [2.55, 0.219, 11.233], [9.475, 1.012, 13.66]]}, "structure_after_r2SCAN": {"cell_angstrom": [10.5, 10.5, 29.0], "elements": "O O Si O Si Si Si O O O O Si O O O O O O O Si O Si O Si O Si Si O O Si O Si O O O O O Si O O Si O Si Si O O Si O O O O Si Si O O O Si O Si O O O O O O O O Si O Si Si O Hf O O Hf O Hf O O Hf O Hf O O O O O Hf Hf O O Hf O O O O Hf O O Hf O O O O O O O Hf Hf O O O O Hf O Hf O Hf Hf O O Hf Hf Hf O O Hf O O Hf O Hf O O O O Hf O Hf O O O O Na O Ca O O Ca Ca Na O O Ca Na Na O", "tags": "01110001101101101001010101101101101111000100010111111011000110001001110122111111122221211221121121211211112212212122222112221121222221112211212111111111111111", "positions_angstrom": [[1.367, 3.552, 9.245], [3.016, 3.089, 13.642], [6.801, 5.051, 9.806], [9.151, 7.357, 13.52], [2.68, 0.043, 7.45], [1.785, 3.06, 7.748], [7.221, 2.867, 6.134], [3.659, 8.564, 10.908], [8.702, 8.588, 10.91], [1.906, 1.447, 7.682], [6.152, 9.105, 11.485], [3.362, 4.537, 12.906], [5.672, 4.278, 8.837], [1.539, 0.636, 13.604], [6.97, 6.034, 13.393], [3.459, 10.0, 8.796], [3.071, 5.653, 14.03], [0.466, 3.497, 6.823], [2.461, 7.602, 8.775], [1.708, 6.285, 14.673], [6.526, 1.433, 5.732], [4.702, 8.77, 12.162], [8.234, 2.994, 7.486], [7.474, 9.635, 10.79], [9.153, 5.465, 6.756], [7.875, 6.878, 14.442], [9.346, 1.153, 11.936], [6.089, 9.77, 6.966], [7.846, 0.535, 11.528], [5.74, 6.024, 12.379], [8.081, 5.749, 9.074], [10.274, 8.978, 10.949], [1.274, 2.53, 11.842], [5.876, 3.805, 6.346], [1.308, 5.414, 15.977], [0.439, 7.704, 11.704], [6.066, 6.143, 10.775], [2.212, 3.256, 10.657], [10.291, 7.312, 8.069], [7.688, 7.738, 7.544], [4.943, 3.433, 7.657], [10.407, 10.495, 11.486], [8.811, 6.591, 7.877], [9.366, 3.856, 6.603], [3.839, 0.305, 6.302], [2.584, 4.655, 11.48], [5.399, 0.698, 6.698], [3.452, 2.312, 10.429], [9.506, 5.396, 11.545], [8.563, 3.832, 13.44], [1.204, 0.308, 15.975], [10.148, 6.519, 12.529], [8.72, 3.962, 11.885], [5.242, 8.067, 8.756], [7.351, 3.98, 10.899], [0.608, 5.722, 13.558], [3.756, 8.474, 9.328], [8.5, 3.417, 5.214], [6.584, 8.789, 8.134], [4.831, 7.289, 12.794], [4.951, 4.611, 12.604], [1.533, 9.385, 7.153], [3.312, 3.668, 7.447], [7.314, 9.8, 9.182], [4.981, 10.278, 15.962], [0.505, 9.265, 9.546], [5.182, 1.82, 7.889], [0.085, 0.897, 14.861], [9.359, 2.593, 11.218], [1.629, 2.234, 13.396], [1.046, 8.33, 8.332], [4.152, 9.905, 13.077], [8.389, 10.181, 21.988], [4.891, 1.116, 23.516], [3.152, 1.96, 17.677], [1.375, 0.704, 18.09], [1.416, 9.899, 19.876], [4.973, 5.905, 18.113], [8.401, 9.799, 19.844], [4.912, 9.973, 19.813], [10.087, 3.176, 19.351], [10.137, 6.049, 21.707], [1.385, 4.93, 21.992], [3.139, 0.793, 21.704], [3.138, 6.04, 21.698], [1.448, 2.132, 19.634], [10.139, 0.798, 21.696], [6.616, 4.696, 17.854], [1.208, 5.753, 18.046], [6.639, 7.516, 23.089], [1.387, 1.115, 23.517], [4.799, 7.424, 19.406], [4.885, 0.728, 18.029], [1.384, 3.557, 23.467], [1.618, 7.853, 14.901], [1.289, 4.677, 19.758], [4.884, 3.558, 23.471], [8.355, 5.916, 18.144], [3.137, 3.514, 21.51], [6.742, 7.228, 17.752], [6.631, 3.202, 19.323], [8.386, 6.369, 23.523], [3.099, 9.848, 17.824], [3.159, 4.844, 17.891], [9.282, 10.682, 15.589], [10.306, 9.762, 17.945], [10.138, 8.772, 21.51], [6.638, 8.77, 21.506], [6.756, 8.552, 19.466], [10.139, 7.519, 23.095], [4.888, 6.367, 23.512], [4.408, 7.168, 16.552], [10.139, 3.522, 21.509], [8.377, 4.692, 19.806], [3.139, 7.514, 23.085], [3.138, 8.766, 21.502], [10.14, 2.265, 23.09], [6.64, 0.797, 21.699], [6.639, 2.263, 23.094], [3.158, 3.276, 19.378], [10.344, 1.988, 17.699], [8.39, 1.115, 23.516], [1.388, 10.18, 21.988], [3.139, 2.263, 23.095], [10.153, 8.512, 19.416], [4.881, 4.678, 19.833], [8.388, 8.81, 23.462], [3.177, 8.706, 19.442], [4.888, 8.808, 23.46], [8.39, 3.557, 23.464], [4.888, 4.925, 21.992], [6.639, 6.045, 21.7], [8.389, 4.932, 21.994], [4.83, 2.138, 19.612], [7.142, 8.268, 14.87], [8.41, 7.313, 19.626], [1.39, 8.809, 23.461], [4.89, 10.179, 21.988], [8.364, 2.183, 19.544], [5.81, 8.525, 16.346], [1.39, 6.368, 23.518], [0.664, 2.577, 14.707], [6.633, 3.518, 21.513], [1.677, 7.388, 19.116], [5.603, 2.381, 10.883], [6.441, 1.928, 17.682], [2.967, 9.762, 15.034], [10.089, 7.119, 17.769], [9.971, 4.581, 17.77], [9.711, 4.232, 15.349], [8.44, 0.691, 17.836], [2.802, 3.493, 16.013], [6.536, 9.73, 17.839], [8.409, 6.09, 15.737], [10.242, 8.645, 16.016], [7.327, 10.768, 14.394], [2.557, 0.278, 11.365], [9.506, 1.184, 13.506]]}, "run_times": ["melt and quench of 2 cells with the learned potential PET-MAD, 64 runs (158 atoms): 2,185 to 5,118 s each on 4 vCPUs (AMD EPYC, Intel Xeon).", "r²SCAN relaxation, 128 runs (158 atoms): 114 to 1,376 s each on 16 vCPUs (AMD EPYC, Intel Xeon).", "HSE06 single point, 4 runs (158 atoms): 381 to 628 s each on 16 vCPUs (AMD EPYC)."]}